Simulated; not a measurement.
{"formula": "Rb2MoBrCl6", "space_group": "P1", "property": "relaxed structure and formation energy", "method": {"name": "r²SCAN+U+rVV10 (U = 2.7 eV on Mo)", "program": "dft", "known_error": "On oxides and halides with a U in our tests, it missed measured formation enthalpies by 0.03 eV per atom and volumes by 2% on average. Its competing phases and elements may have used any of our builds. Put on one zero, their energies agreed within 0.13 meV per atom in nine of ten, but about one magnetic run in fifty ended in another state."}, "notes": ["A learned potential took the relaxation's first steps, and DFT finished it. No distortion of lower symmetry was looked for, except any that an order of spins or orbitals brings, so the crystal may be unstable against one.", "The hull is built from a list of measured and predicted phases of these elements, in the same method. Most of those were relaxed by a learned potential and then loosely by DFT, which in a few left the potential's cell as it was.", "The energies of the metals with a U, and of O₂, F₂ and Cl₂, each have a shift that is fitted to measured formation enthalpies.", "A label such as Rb1 counts that element's sites, in the structure's order.", "The formation energy is relative to bcc Rb, Mo's fitted energy, solid Br₂ and Cl₂'s fitted energy.", "Our list of phases has no other structure of this formula, so none was compared.", "r²SCAN+U+rVV10 can choose the wrong magnetic order, or give one to a crystal that really has none."], "caution": "Some of these results are doubtful; see the notes after them.", "structure": {"cell": {"a": 6.136, "b": 6.641, "c": 8.073, "alpha": 90.15, "beta": 71.46, "gamma": 89.67}, "sites": [["Rb", "1a", 0, 0, 0], ["Rb", "1a", 0.315, 0.452, 0.2884], ["Mo", "1a", 0.5346, 0.9154, 0.5465], ["Br", "1a", 0.9003, 0.5076, 0.0869], ["Cl", "1a", 0.1879, 0.7315, 0.6423], ["Cl", "1a", 0.333, 0.2191, 0.6469], ["Cl", "1a", 0.5731, 0.8829, 0.833], ["Cl", "1a", 0.4731, 0.9542, 0.2661], ["Cl", "1a", 0.7361, 0.6099, 0.4606], ["Cl", "1a", 0.8841, 0.0914, 0.4402]], "relaxed_in": "r²SCAN+U+rVV10 (U = 2.7 eV on Mo)", "before_relaxation": {"source": "a calculated one from the Alexandria database", "space_group": "P1", "cell": {"a": 6.637, "b": 6.713, "c": 8.159, "alpha": 84.45, "beta": 78.2, "gamma": 88.9}, "sites": [["Rb", "1a", 0, 0, 0], ["Rb", "1a", 0.4511, 0.4959, 0.27], ["Mo", "1a", 0.5521, 0.9271, 0.6182], ["Br", "1a", 0.9892, 0.4844, 0.1329], ["Cl", "1a", 0.2442, 0.7481, 0.6485], ["Cl", "1a", 0.3552, 0.2224, 0.6643], ["Cl", "1a", 0.5298, 0.8718, 0.9155], ["Cl", "1a", 0.5585, 0.9922, 0.3221], ["Cl", "1a", 0.739, 0.6374, 0.5738], ["Cl", "1a", 0.8512, 0.1126, 0.5866]]}}, "values": {"formation_energy_eV_per_atom": -1.396, "energy_above_hull_meV_per_atom": 141, "band_gap_eV": 0.55, "gap_is_direct": false, "least_direct_gap_eV": 0.59, "density_g_per_cm3": 2.98, "volume_Å3_per_atom": 31.19, "magnetic_order": "ferromagnetic", "kind_of_order_is_decided_in_this_method": false, "net_moment_μB_per_formula_unit": 1.0, "dimensions_of_bonding": 3, "is_polar": true, "nearest_neighbours_Å": {"Mo–Cl": 2.35, "Br–Cl": 2.94, "Rb–Cl": 3.27}, "neighbours": {"Rb1": "6 Cl at 3.27 to 3.45 Å and 2 Br at 3.36 and 3.45 Å [1 more Cl at 4.13 Å]", "Rb2": "7 Cl at 3.28 to 3.53 Å and 2 Br at 3.45 and 3.46 Å", "Mo": "6 Cl at 2.35 to 2.42 Å [MoCl₆ octahedron]", "Br": "1 Cl at 2.94 Å and 4 Rb (1 at 3.36, 2 at 3.45 and 1 at 3.46 Å)", "Cl1, Cl2, Cl3 and Cl6": "1 Mo at 2.36 to 2.41 Å and 2 Rb at 3.27 to 3.50 Å", "Cl4": "1 Mo at 2.42 Å and 3 Rb (1 at 3.28, 1 at 3.43 and 1 at 3.47 Å)", "Cl5": "1 Mo at 2.35 Å, 1 Br at 2.94 Å (Mo–Cl–Br 118°) and 2 Rb at 3.47 and 3.53 Å"}, "lowest_mixture_of_other_formulas": [{"formula": "Rb2MoCl6", "space_group": "Fm-3m", "share_of_atoms": 0.9, "formation_energy_eV_per_atom": -1.708, "structure_is_by_analogy": true}, {"formula": "Br2", "share_of_atoms": 0.1}], "energy_above_that_mixture_meV_per_atom": 141}, "notes_on_the_results": {"notes": ["The crystal's relaxation moved far from the starting structure.", "The magnetic order is undecided, since the lowest states are too close to rank with confidence.", "Occupations of the d shells' natural orbitals, out of 1 for each spin, with U = 2.7 eV on Mo: Mo, majority 0.98, 0.85, 0.46, 0.43, 0.34 and minority 0.40, 0.39, 0.22, 0.17 × 2.", "The electrons with a U may settle in several states, and this is the lowest that a search found in this cell.", "The band gap is indirect, from the zone-boundary point k = (0, 0.5, 0) to the zone-boundary point k = (0, 0.5, −0.5). Both edges of the gap belong to the majority spin. The least direct gap within one spin lies at a point near k = (0.04, −0.39, 0.34). Here k is in the reciprocal axes of the conventional cell.", "The gap in r²SCAN+U+rVV10 may be too narrow, but a U on Mo or W can also open a gap in a crystal that is really a metal."]}, "run_times": {"relaxation_and_ground_state": ["The learned potential PET-MAD, first guess at the structure, which DFT may not use (10 atoms): 11 s on 4 vCPUs (Intel Xeon).", "r²SCAN+U+rVV10 single point, 29 runs (spin-polarised): from 9 s (10 atoms, 36 k-points) to 3.0 min (40 atoms, 36 k-points) on 16 vCPUs (Intel Xeon), summing to 15 min.", "r²SCAN+U+rVV10 single point, 3 runs (10 atoms, light settings): from 20 s (18 k-points, spin-polarised) to 27 s (48 k-points) on 4 vCPUs (Intel Xeon), summing to 71 s.", "r²SCAN+U+rVV10 search for the lowest filling of the orbitals, 2 runs (10 atoms, 12 k-points, spin-polarised, light settings): 49 s to 3.1 min each on 4 vCPUs (Intel Xeon).", "r²SCAN+U+rVV10 relaxation, 2 runs (10 atoms, spin-polarised): 35 s (72 k-points, 2 steps) and 1.8 min (60 k-points, 13 steps) on 16 vCPUs (Intel Xeon).", "r²SCAN+U+rVV10 single point with band energies, 2 runs (10 atoms, 144 k-points, spin-polarised): 46 s (bands at 198 k-points) and 73 s (bands at 53 k-points) on 16 vCPUs (Intel Xeon).", "Together these used 5.5 vCPU-hours."]}}